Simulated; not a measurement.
{"formula": "Sr2Ir3ZnSi4", "space_group": "P-4m2", "property": "Mössbauer parameters", "of": {"nucleus": "193Ir"}, "method": {"name": "r²SCAN", "program": "dft", "known_error": "These runs use's own PAW data, which differ from the ground state's."}, "notes": ["Spin–orbit coupling is left out, which can move the gradients at and beside Ir. In our tests it moved some heavy elements' by next to nothing, and Bi's in Bi₂Se₃ by over half."], "caution": "Some of these results are doubtful; see the notes after them.", "structure": {"cell": {"a": 4.194, "c": 10.166}, "sites": [["Sr", "2g", 0, 0.5, 0.2529], ["Ir", "1a", 0, 0, 0], ["Ir", "2g", 0, 0.5, 0.6217], ["Zn", "1b", 0.5, 0.5, 0], ["Si", "1c", 0.5, 0.5, 0.5], ["Si", "1d", 0, 0, 0.5], ["Si", "2g", 0, 0.5, 0.8668]], "relaxed_in": "r²SCAN", "starting_structure": "a calculated one from the Alexandria database"}, "values": {"sites": {"Ir1": {"isomer_shift_mm_per_s": 0.33, "quadrupole_splitting_mm_per_s": -0.88, "Vzz_1e21_V_per_m2": -5.71, "asymmetry": 0, "Vzz_axis": "along c"}, "Ir2": {"isomer_shift_mm_per_s": 1.36, "quadrupole_splitting_mm_per_s": -1.53, "Vzz_1e21_V_per_m2": -9.57, "asymmetry": 0.49, "Vzz_axis": "along c (towards a neighbouring Si)"}}, "mean_isomer_shift_mm_per_s": 1.01}, "ground_state": {"method": "r²SCAN", "program": "dft", "energy_above_hull_meV_per_atom": 122, "magnetic_order": "none"}, "notes_on_the_results": {"notes": ["The parameters are for atoms at rest. Velocities are for the γ ray of 73 keV. The splitting has the sign of eQVzz, for the ground level's tabulated quadrupole moment Q of +751 mb (Stone, IAEA, INDC(NDS)-0833, 2021). A site's number counts its element's sites in the structure's order.", "At Ir1, a coarser mesh of k-points changes the quadrupole splitting by 0.05 mm/s.", "By Löwdin's projections in the DFT code, Ir1's d orbitals hold 8.18 electrons, and dxy + dx²−y² − (dxz + dyz)/2 − dz² is −0.08, with z along the axis of Vzz; Ir2's d orbitals hold 8.15 electrons, and dxy + dx²−y² − (dxz + dyz)/2 − dz² is 0.00, with z along the axis of Vzz. These counts move charge from anions to cations, so they compare only between sites with like neighbours, and to about 0.03 electron. A positive imbalance makes Vzz more positive, but uneven p orbitals, which aren't counted, often outweigh it.", "The isomer shift is against Ir metal, from the density at the nucleus by a straight line that is fitted to the measured shifts of 7 sites. So few sites make the known error itself unsure, and five of them are complex ions, which we calculated in salts of our own choice."]}, "run_times": {"this_property": ["r²SCAN single point with electric field gradients (10 atoms, 2,250 k-points): 2.5 min on 4 vCPUs (Intel Xeon).", "r²SCAN single point with electric field gradients on a coarser k-mesh as a check (10 atoms, 1,024 k-points): 69 s on 4 vCPUs (Intel Xeon).", "r²SCAN single point (10 atoms, 486 k-points): 31 s on 4 vCPUs (Intel Xeon).", "Together these used 17 vCPU-minutes."]}}